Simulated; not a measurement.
{"formula": "CaCu2Al3", "space_group": "Cmcm", "property": "relaxed structure and formation energy", "method": {"name": "r²SCAN", "program": "dft", "known_error": "On alloys and other crystals with few anions or none in our tests, it missed measured formation enthalpies by 0.05 eV per atom and volumes by 1.5% on average. Its competing phases and elements may have used any of our builds. Put on one zero, their energies agreed within 0.13 meV per atom in nine of ten, but about one magnetic run in fifty ended in another state."}, "notes": ["A learned potential took the relaxation's first steps, and DFT finished it. No distortion of lower symmetry was looked for, except any that an order of spins or orbitals brings, so the crystal may be unstable against one.", "The hull is built from a list of measured and predicted phases of these elements, in the same method. Most of those were relaxed by a learned potential and then loosely by DFT, which in a few left the potential's cell as it was.", "In our tests the cohesive energies of 22 transition metals missed by 0.4 eV per atom on average, and a compound carries its elements' errors in proportion.", "The states at the Fermi level are averaged over about 0.1 eV.", "A label such as Al1 counts that element's sites, in the structure's order.", "The formation energy is relative to fcc Ca, fcc Cu and fcc Al."], "values": {"formation_energy_eV_per_atom": -0.336, "energy_above_hull_meV_per_atom": 22, "cohesive_energy_eV_per_atom": 3.78, "band_gap_eV": 0.0, "states_at_fermi_level_per_eV_per_atom": 0.17, "unenhanced_sommerfeld_coefficient_mJ_per_K2_per_mol_of_atoms": 0.39, "density_g_per_cm3": 3.93, "volume_Å3_per_atom": 17.48, "magnetic_order": "none", "dimensions_of_bonding": 3, "is_polar": false, "nearest_neighbours_Å": {"Cu–Al": 2.45, "Ca–Al": 3.24}, "neighbours": {"Ca": "11 Al at 3.24 to 3.73 Å, 8 Cu (4 at 3.48 and 4 at 3.69 Å) and 2 Ca at 3.68 Å", "Cu": "6 Al (2 at 2.45, 2 at 2.52 and 2 at 2.57 Å), 2 Cu at 2.54 Å and 2 Ca at 3.48 Å", "Al1": "4 Cu at 2.52 Å, 4 Al (2 at 2.60 and 2 at 2.73 Å) and 3 Ca (1 at 3.24 and 2 at 3.38 Å)", "Al2": "4 Cu (2 at 2.45 and 2 at 2.57 Å), 3 Al (1 at 2.60 and 2 at 2.82 Å) and 4 Ca (1 at 3.24, 2 at 3.25 and 1 at 3.73 Å)"}, "lowest_mixture_of_other_formulas": [{"formula": "CaCu6Al5", "space_group": "Fddd", "share_of_atoms": 0.5, "formation_energy_eV_per_atom": -0.342, "structure_is_by_analogy": true}, {"formula": "Ca3Cu2Al7", "space_group": "R-3m", "share_of_atoms": 0.5, "formation_energy_eV_per_atom": -0.357, "structure_is_from": "the Materials Project"}], "energy_above_that_mixture_meV_per_atom": 14}, "structure": {"cell": {"a": 10.141, "b": 8.141, "c": 5.081}, "sites": [["Ca", "4c", 0, 0.1635, 0.25], ["Cu", "8e", 0.291, 0, 0], ["Al", "4c", 0, 0.5621, 0.25], ["Al", "8g", 0.1928, 0.7733, 0.25]], "relaxed_in": "r²SCAN", "before_relaxation": {"source": "a calculated one from the Alexandria database", "space_group": "Cmcm", "cell": {"a": 10.092, "b": 8.232, "c": 5.145}, "sites": [["Ca", "4c", 0, 0.1622, 0.25], ["Cu", "8e", 0.2877, 0, 0], ["Al", "4c", 0, 0.5578, 0.25], ["Al", "8g", 0.191, 0.7727, 0.25]]}}, "notes_on_the_results": {"notes": ["The crystal lies 22 meV per atom above another structure of this formula, one from Alexandria in space group P6/mmm. That structure has a formation energy of −0.358 eV per atom and 16.9 Å³ per atom, and is listed with 6 atoms in its primitive cell. On its own mesh of k-points, that structure's gap is zero in r²SCAN.", "No lower state came from starting with parallel spins.", "Its electrons could fill whole bands, but these overlap the next by at least 1.78 eV."]}, "run_times": {"relaxation_and_ground_state": ["The learned potential PET-MAD, first guess at the structure, which DFT may not use (12 atoms): 12 s on 4 vCPUs (AMD EPYC).", "r²SCAN single point, 4 runs (12 atoms): from 5 s (48 k-points, spin-polarised) to 19 s (180 k-points, spin-polarised, light settings) on 4 vCPUs, summing to 40 s.", "r²SCAN single point (12 atoms, 448 k-points): 7 s on 16 vCPUs (Intel Xeon).", "r²SCAN relaxation, 2 runs (12 atoms): 12 s (192 k-points, 6 steps) and 16 s (448 k-points, 5 steps) on 16 vCPUs.", "r²SCAN single point with band energies (12 atoms, 200 k-points, bands at 185 k-points): 8 s on 16 vCPUs (AMD EPYC).", "Together these used 15 vCPU-minutes."]}}